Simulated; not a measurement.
{"formula": "Nb2VRh", "space_group": "Ama2", "property": "optical response and colour of a metal", "method": {"name": "r²SCAN", "program": "dft", "known_error": "In our tests on 21 metals, its reflectance near 633 nm missed the measured one by 4 percentage points in the median, but by 19 to 28 in copper, TiN and AuAl₂, and in an earlier test by 38 in VN."}, "notes": ["The spectrum is that of independent particles, without local fields or spin–orbit coupling. The free electrons' damping isn't calculated, but taken as 0.1 eV. The transitions between bands are smeared by 0.1 eV, and their lifetimes, which would smooth peaks and dips, are left out.", "A reflectance is a flat surface's at normal incidence, and the colour is that of its mirror reflection in daylight. They and ε are means over polarisations. The film is free-standing and has that mean ε, and the sunlight is AM1.5G. The sphere is far smaller than the wavelength, and a value for a range is a mean over photon energy.", "The lowest plasmon is taken as the first energy at which ε₁ rises through zero with an ε₂ under 2, or under 5 if that zero is sharp. The strongest peak of energy loss can lie far higher. Over 8 eV ε₁ often grazes zero, so the plasmon can be many eV wide, and another zero could have counted. Its energy hasn't been tested against measurement."], "values": {"unscreened_plasma_energy_of_free_electrons_eV": 3.64, "least_unscreened_plasma_energy_over_polarisations_eV": 3.56, "polarisation_of_plasmon_and_onset": "none, as they are those of the mean ε", "lowest_plasmon_eV": 10.5, "interband_onset_eV": null, "reflectance_percent": {"450 nm": 63, "550 nm": 69, "633 nm": 68, "650 nm": 68}, "permittivity_at_633_nm": {"ε1": -7.8, "ε2": 42}, "interband_ε2": {"0.5 eV": 115, "0.75 eV": 87, "1 eV": 62, "1.25 eV": 56, "1.5 eV": 54, "2 eV": 41, "3 eV": 17, "5 eV": 13}, "plasmonic_quality_−ε1/ε2_at_633_nm": 0.19, "colour_CIELAB": {"L*": 86, "a*": -2, "b*": 4, "C*": 5}, "sunlight_absorbed_by_an_opaque_piece_percent": 32, "daylight_through_a_10_nm_film_percent": 11, "width_of_hyperbolic_range_eV": 0.0, "absorption_of_a_small_sphere_in_water_um2_per_um3": {"400 to 700 nm": 10, "700 to 1350 nm": 2.6}, "mean_interband_ε2_from_800_to_2500_nm": 71}, "structure": {"cell": {"a": 5.065, "b": 7.095, "c": 7.073}, "sites": [["Nb", "4a", 0, 0, 0], ["Nb", "4b", 0.25, 0.1244, 0.3828], ["V", "4b", 0.25, 0.3759, 0.1313], ["Rh", "4b", 0.25, 0.248, 0.7541]], "relaxed_in": "r²SCAN", "starting_structure": "a calculated one from the Open Quantum Materials Database"}, "ground_state": {"method": "r²SCAN", "program": "dft", "energy_above_hull_meV_per_atom": 44, "magnetic_order": "none"}, "notes_on_the_results": {"notes": ["The free electrons' plasma energy is 3.64 eV (3.8 along a, 3.6 along b and 3.6 along c). The mean ε₁ first rises through zero at 0.34 eV, but with an ε₂ of 151 that is too damped to count as a plasmon. The lowest zero that is sharp, or has little loss, is the plasmon at 10.50 eV.", "The mean ε₂ of the transitions between bands is already over 1 at 0.3 eV, the lowest energy that is looked at, so no onset is given. A clear window, in which it stays under 1 just above the plasmon, is looked for only where the plasmon lies under 5 eV.", "The absorption of a small sphere of it in water has no strong, clear peak between 0.5 and 5 eV, but rises to 40 μm² per μm³ by 5 eV. The sphere's plasmon needs ε₁ near −3.5 and a small ε₂.", "From 0.33 eV to 0.74 eV, ε₁ is negative for one polarisation and positive for another, and that is the widest of several such stretches. But to count as hyperbolic it has to be larger in size than ε₂ in both, and no such range is 0.05 eV wide. Within that stretch it comes nearest at 0.60 eV, where ε is −7.2 + 110i along a, 10 + 109i along b and 11 + 110i along c."]}, "run_times": {"this_property": ["r²SCAN single point with independent-particle optics (8 atoms, 432 k-points, 136 bands, k·p interpolation between the k-points): 2.8 min on 4 vCPUs (AMD EPYC)."]}}